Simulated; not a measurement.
{"formula": "La4Pt", "space_group": "I4/m", "property": "electric field gradients and quadrupole couplings", "method": {"name": "r²SCAN", "program": "dft", "known_error": "These runs use the DFT code's usual PAW data, as the ground state did."}, "notes": ["The gradients are for atoms at rest. Vzz is the tensor's principal value of largest size. A coupling is the size of eQVzz/h, for the isotope's tabulated quadrupole moment Q (Stone, IAEA, INDC(NDS)-0833, 2021).", "Spin–orbit coupling is left out, which can move the gradients at and beside Pt. In our tests it moved some heavy elements' by next to nothing, and Bi's in Bi₂Se₃ by over half.", "We haven't compared a gradient at Pt with measurement, so the known error doesn't cover it.", "The gradients are those of the magnetic state, whose order, uneven filling of the orbitals or slight distortion can give a site a gradient or an asymmetry that the structure's symmetry forbids. Where it makes a site's atoms differ, the largest is given. An NQR line leaves out the hyperfine field of that order, which would split it."], "caution": "Some of these results are doubtful; see the notes after them.", "values": {"sites": {"La": {"Vzz_1e21_V_per_m2": 7.85, "asymmetry": 0.25, "isotope": "139La", "quadrupole_coupling_size_MHz": 39.1, "highest_NQR_line_MHz": 8.32}, "Pt": {"Vzz_1e21_V_per_m2": 9.58, "asymmetry": 0.0, "Vzz_axis": "along c"}}}, "structure": {"cell": {"a": 9.36, "c": 3.804}, "sites": [["La", "8h", 0.245, 0.4272, 0], ["Pt", "2a", 0, 0, 0]], "relaxed_in": "r²SCAN", "starting_structure": "a calculated one from the Alexandria database"}, "ground_state": {"method": "r²SCAN", "program": "dft", "energy_above_hull_meV_per_atom": null, "magnetic_order": "antiferromagnetic"}, "notes_on_the_results": {"notes": ["By Löwdin's projections in the DFT code, Pt's d orbitals hold 8.94 electrons, and dxy + dx²−y² − (dxz + dyz)/2 − dz² is −0.01, with z along the axis of Vzz. These counts move charge from anions to cations, so they compare only between sites with like neighbours, and to about 0.03 electron. A positive imbalance makes Vzz more positive, but uneven p orbitals, which aren't counted, often outweigh it.", "The gradient at Pt is what is left of large parts that cancel.", "At La, a coarser mesh of k-points may change the gradient by up to a quarter, or by 0.04 × 10²¹ V/m² where it is small.", "The remaining notes are on the crystal's structure and ground state.", "DFT often gives a metal weak moments that the real one lacks, so this one's may not be real.", "We don't give the energy above the hull, which is in doubt."]}, "run_times": {"this_property": ["r²SCAN single point with electric field gradients (5 atoms, 3,000 k-points, spin-polarised): 3.0 min on 16 vCPUs (Intel Xeon).", "r²SCAN single point with electric field gradients on a coarser k-mesh as a check (5 atoms, 1,296 k-points, spin-polarised): 9.0 min on 4 vCPUs (Intel Xeon).", "r²SCAN single point, 2 runs (5 atoms, 648 k-points, spin-polarised): 44 to 58 s each on 16 vCPUs (AMD EPYC).", "Together these used 1.8 vCPU-hours."]}}